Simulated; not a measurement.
{"formula": "BaAg2Se2", "space_group": "Pnma", "property": "relaxed structure and formation energy", "method": {"name": "r²SCAN+rVV10", "program": "dft"}, "notes": ["A learned potential took the relaxation's first steps, and DFT finished it. No distortion of lower symmetry was looked for, except any that an order of spins or orbitals brings, so the crystal may be unstable against one.", "The hull is built from a list of measured and predicted phases of these elements, in the same method. Most of those were relaxed by a learned potential and then loosely by DFT, which in a few left the potential's cell as it was.", "In our tests the cohesive energies of 22 transition metals missed by 0.4 eV per atom on average, and a compound carries its elements' errors in proportion.", "A label such as Ag1 counts that element's sites, in the structure's order.", "The formation energy is relative to fcc Ag, bcc Ba and trigonal Se.", "r²SCAN+rVV10 puts Cu's and Ag's filled d levels too high, so such a compound's gap is typically 0.6 to 1.1 eV too narrow, and can close."], "caution": "Some of these results are doubtful; see the notes after them.", "values": {"formation_energy_eV_per_atom": -1.047, "energy_above_hull_meV_per_atom": 0, "cohesive_energy_eV_per_atom": 3.84, "band_gap_eV": 0.68, "gap_is_direct": true, "least_direct_gap_eV": 0.68, "density_g_per_cm3": 6.67, "volume_Å3_per_atom": 25.46, "magnetic_order": "none", "dimensions_of_bonding": 3, "is_polar": false, "nearest_neighbours_Å": {"Ag–Se": 2.64, "Ba–Se": 3.3}, "neighbours": {"Ag1": "4 Se (2 at 2.65, 1 at 2.66 and 1 at 2.77 Å) and 2 Ag at 3.15 Å [AgSe₄ tetrahedron, angles 97 to 115°]", "Ag2": "4 Se (1 at 2.64, 2 at 2.72 and 1 at 2.81 Å) and 2 Ag at 2.79 Å [AgSe₄, with angles of 100, 104, 106 and 119°]", "Ba": "7 Se at 3.30 to 3.54 Å and 1 Ag at 3.50 Å", "Se1": "4 Ag (1 at 2.64, 2 at 2.65 and 1 at 2.77 Å) and 3 Ba (2 at 3.30 and 1 at 3.31 Å)", "Se2": "4 Ag (1 at 2.66, 2 at 2.72 and 1 at 2.81 Å) and 4 Ba (2 at 3.51 and 2 at 3.54 Å)"}, "lowest_mixture_of_other_formulas": [{"formula": "BaAg8Se5", "space_group": "P2_1/m", "share_of_atoms": 0.7, "formation_energy_eV_per_atom": -0.454, "structure_is_by_analogy": true}, {"formula": "BaSe", "space_group": "Fm-3m", "share_of_atoms": 0.3, "formation_energy_eV_per_atom": -2.395, "structure_is_from": "the Materials Project"}], "energy_above_that_mixture_meV_per_atom": -10}, "structure": {"cell": {"a": 10.395, "b": 4.364, "c": 11.223}, "sites": [["Ag", "4c", 0.0582, 0.25, 0.0857], ["Ag", "4c", 0.0646, 0.25, 0.5494], ["Ba", "4c", 0.254, 0.25, 0.807], ["Se", "4c", 0.3167, 0.25, 0.5182], ["Se", "4c", 0.4811, 0.25, 0.1883]], "relaxed_in": "r²SCAN+rVV10", "before_relaxation": {"source": "a calculated one from the Alexandria database", "space_group": "Pnma", "cell": {"a": 10.61, "b": 4.441, "c": 11.325}, "sites": [["Ag", "4c", 0.0595, 0.25, 0.0867], ["Ag", "4c", 0.0676, 0.25, 0.5498], ["Ba", "4c", 0.2567, 0.25, 0.8082], ["Se", "4c", 0.3182, 0.25, 0.5182], ["Se", "4c", 0.4809, 0.25, 0.1871]]}}, "notes_on_the_results": {"notes": ["With a gap as narrow as this crystal's, r²SCAN+rVV10 can put the wrong valley lowest, as it does in Ge.", "Through its 4 Se, Ag1 shares edges with 2 Ag and 5 Ba, and corners with 8 Ag (Ag–Se–Ag 111 to 163°) and 3 Ba. Through its 4 Se, Ag2 shares a face with 1 Ba, edges with 2 Ag and 3 Ba, and corners with 8 Ag (Ag–Se–Ag 106 to 163°) and 6 Ba. Through its 7 Se, Ba shares faces with 1 Ag and 2 Ba, edges with 8 Ag and 2 Ba, and corners with 9 Ag and 8 Ba.", "Another structure of this formula, one built by analogy in space group I4/mmm, lies 9 meV per atom above the crystal.", "The relaxed crystal is itself among the listed phases, one built by analogy with a form of BaAg₂Te₂.", "No moments survive from a start with parallel spins.", "The band gap is direct, at Γ."], "on_the_method": {"known_error": "On compounds with a large volume per atom in our tests, it missed measured formation enthalpies by 0.06 eV per atom and volumes by 1.7% on average. Its competing phases and elements may have used any of our builds. Put on one zero, their energies agreed within 0.13 meV per atom in nine of ten, but about one magnetic run in fifty ended in another state."}}, "run_times": {"relaxation_and_ground_state": ["The learned potential PET-MAD, first guess at the structure, which DFT may not use (20 atoms): 16 s on 4 vCPUs (AMD EPYC).", "r²SCAN+rVV10 single point (20 atoms, 20 k-points, spin-polarised): 31 s on 4 vCPUs (AMD EPYC).", "r²SCAN+rVV10 single point, 2 runs (20 atoms): 11 s (96 k-points) and 13 s (84 k-points) on 16 vCPUs (AMD EPYC).", "r²SCAN+rVV10 relaxation (20 atoms, 40 k-points, 5 steps): 18 s on 16 vCPUs (AMD EPYC).", "r²SCAN+rVV10 single point with band energies (20 atoms, 40 k-points, bands at 76 k-points): 28 s on 16 vCPUs (AMD EPYC).", "r²SCAN+rVV10 single point with band energies (20 atoms, 40 k-points, bands at 4 k-points): 32 s on 4 vCPUs (AMD EPYC).", "Together these used 24 vCPU-minutes."]}}